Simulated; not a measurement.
{"formula": "Mn5Ru6Ge", "space_group": "Cmmm", "property": "relaxed structure and formation energy", "method": {"name": "r²SCAN", "program": "dft", "known_error": "On magnetic metals in our tests, it missed measured formation enthalpies by 0.08 eV per atom and volumes by 2% on average. Its competing phases and elements may have used any of our builds. Put on one zero, their energies agreed within 0.13 meV per atom in nine of ten, but about one magnetic run in fifty ended in another state."}, "notes": ["A learned potential took the relaxation's first steps, and DFT finished it. No distortion of lower symmetry was looked for, except any that an order of spins or orbitals brings, so the crystal may be unstable against one.", "The hull is built from a list of measured and predicted phases of these elements, in the same method. Most of those were relaxed by a learned potential and then loosely by DFT, which in a few left the potential's cell as it was.", "In our tests the cohesive energies of 22 transition metals missed by 0.4 eV per atom on average, and a compound carries its elements' errors in proportion.", "The states at the Fermi level are averaged over about 0.1 eV.", "A label such as Mn1 counts that element's sites, in the structure's order.", "The formation energy is relative to antiferromagnetic δ-Mn (lower in r²SCAN than its usual form), hcp Ru and diamond Ge.", "Our list of phases has no other structure of this formula, so none was compared.", "r²SCAN can give a metal moments that are too large, or that the real one lacks, and can choose the wrong order.", "r²SCAN's large moments on Mn made several metals' volumes over 5% too large in our tests."], "values": {"formation_energy_eV_per_atom": -0.194, "energy_above_hull_meV_per_atom": 4, "cohesive_energy_eV_per_atom": 5.01, "band_gap_eV": 0.0, "states_at_fermi_level_per_eV_per_atom": 0.47, "unenhanced_sommerfeld_coefficient_mJ_per_K2_per_mol_of_atoms": 1.12, "density_g_per_cm3": 9.86, "volume_Å3_per_atom": 13.39, "magnetic_order": "ferromagnetic", "kind_of_order_is_decided_in_this_method": true, "net_moment_μB_per_formula_unit": 15.3, "dimensions_of_bonding": 3, "is_polar": false, "nearest_neighbours_Å": {"Mn–Ru": 2.58, "Ru–Ge": 2.58}, "neighbours": {"Mn1": "8 Ru (4 at 2.58 and 4 at 2.59 Å), 2 Ge at 2.99 Å and 4 Mn at 3.00 Å", "Mn2": "8 Ru (6 at 2.59 and 2 at 2.60 Å) and 6 Mn (2 at 2.97, 2 at 2.99 and 2 at 3.00 Å)", "Mn3": "8 Ru (6 at 2.59 and 2 at 2.61 Å), 4 Mn (2 at 2.97 and 2 at 2.99 Å) and 2 Ge at 3.01 Å", "Ru1": "6 Mn (2 at 2.59, 2 at 2.60 and 2 at 2.61 Å), 2 Ge at 2.59 Å and 6 Ru (4 at 2.98 and 2 at 2.99 Å)", "Ru2": "7 Mn (1 at 2.58 and 6 at 2.59 Å), 1 Ge at 2.58 Å and 6 Ru (2 at 2.98, 2 at 2.99 and 2 at 3.01 Å)", "Ge": "8 Ru (4 at 2.58 and 4 at 2.59 Å) and 6 Mn (2 at 2.99 and 4 at 3.01 Å)"}, "lowest_mixture_of_other_formulas": [{"formula": "MnRu", "space_group": "Pm-3m", "share_of_atoms": 0.667, "formation_energy_eV_per_atom": -0.122, "structure_is_by_analogy": true}, {"formula": "Ru2MnGe", "space_group": "Fm-3m", "share_of_atoms": 0.333, "formation_energy_eV_per_atom": -0.352, "structure_is_from": "the Materials Project"}], "energy_above_that_mixture_meV_per_atom": 4}, "structure": {"cell": {"a": 4.233, "b": 12.693, "c": 5.981}, "sites": [["Mn", "2a", 0, 0, 0], ["Mn", "4i", 0, 0.3323, 0], ["Mn", "4j", 0, 0.3318, 0.5], ["Ru", "4l", 0, 0.5, 0.2499], ["Ru", "8n", 0, 0.1657, 0.25], ["Ge", "2d", 0, 0, 0.5]], "relaxed_in": "r²SCAN", "before_relaxation": {"source": "a calculated one from the Alexandria database", "space_group": "Cmmm", "cell": {"a": 4.249, "b": 12.738, "c": 5.994}, "sites": [["Mn", "2a", 0, 0, 0], ["Mn", "4i", 0, 0.332, 0], ["Mn", "4j", 0, 0.3322, 0.5], ["Ru", "4l", 0, 0.5, 0.2476], ["Ru", "8n", 0, 0.1664, 0.2489], ["Ge", "2d", 0, 0, 0.5]]}}, "run_times": {"relaxation_and_ground_state": ["The learned potential PET-OMat, first guess at the structure, which DFT may not use (12 atoms): 8 s on 4 vCPUs (Intel Xeon).", "r²SCAN single point, 2 runs (spin-polarised): 28 s (24 atoms, 30 k-points) and 36 s (12 atoms, 72 k-points) on 4 vCPUs (Intel Xeon).", "r²SCAN single point, 35 runs (spin-polarised): from 10 s (12 atoms, 270 k-points, light settings) to 1.9 min (48 atoms, 96 k-points, light settings) on 16 vCPUs, summing to 18 min.", "r²SCAN relaxation, 4 runs (spin-polarised): from 32 s (12 atoms, 270 k-points, 5 steps) to 2.1 min (24 atoms, 120 k-points, 6 steps) on 16 vCPUs (Intel Xeon), summing to 4.2 min.", "r²SCAN single point (12 atoms, 270 k-points, spin-polarised, light settings): 35 s on 16 vCPUs (Intel Xeon).", "r²SCAN single point with band energies (12 atoms, 540 k-points, bands at 244 k-points, spin-polarised): 47 s on 16 vCPUs (Intel Xeon).", "Together these used 6.3 vCPU-hours."]}}